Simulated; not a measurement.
{"series": "Competing phases: rutile TiO₂ with 1 Lu for Ti in 8 formula units, made neutral, in the lowest arrangement found, stress-free", "what_changes": "what makes it neutral", "about": "These values are gathered from the members' own records, and the series may have further members that aren't given here. A pair of members is compared in the methods that have both. The methods disagree on it if two put it in opposite orders, each by more than any stated margin, and it's otherwise too close to tell if one is within that margin. Signs are counted likewise. A percentage is null where the mean size is within the margin. Agreement between methods doesn't show that they're right.", "quantities": [{"quantity": "the anatase phase's energy over the rutile one's, in meV per formula unit", "methods_and_checks": ["DFT in VASP at 0 K, in small ordered cells, from structures that the learned potential PET-MAD proposed. Each functional has its own relaxations, but for HSE06, which is on the r²SCAN+rVV10 structures. Of the checks against measurements that bear on such cells, r²SCAN+rVV10 passed none and missed 1, as the members' records say. A doped cell is one arrangement in one shape of cell, either of which can decide the sign of a change. Every method here puts undoped anatase, brookite and α-PbO₂-type TiO₂ below rutile, though all three are measured to lie above it."], "members": [{"member": "1 F for O", "r²SCAN+rVV10": -3.2, "PBEsol": -60.3, "LDA": -30.6, "HSE06": -96.8}, {"member": "1 Ta for Ti", "note": "As the cell repeats, its added Lu and Ta atoms form endless rows of sites under 4.7 Å apart.", "r²SCAN+rVV10": 2.8, "PBEsol": -56.2, "LDA": -32.0, "HSE06": -84.1}, {"member": "1 interstitial H", "r²SCAN+rVV10": 18.8, "PBEsol": -34.9, "LDA": -8.7, "HSE06": -64.5}], "agreement": {"margin": 1.5, "all methods": {"on_each_member's_sign": {"agree": 1, "disagree": 2}, "on_each_pair's_order": {"agree": 2, "disagree": 0, "too_close_to_tell": 1}}, "PBEsol against r²SCAN+rVV10": {"on_each_member's_sign": {"agree": 1, "disagree": 2}, "on_each_pair's_order": {"agree": 3, "disagree": 0}, "mean_difference": -56.6, "mean_absolute_difference_as_percent_of_the_mean_size": 684.7, "mean_absolute_difference_in_changes_between_members_as_percent_of_their_mean_size": 24.1}, "LDA against r²SCAN+rVV10": {"on_each_member's_sign": {"agree": 1, "disagree": 2}, "on_each_pair's_order": {"agree": 2, "disagree": 0, "too_close_to_tell": 1}, "mean_difference": -29.9, "mean_absolute_difference_as_percent_of_the_mean_size": 361.7, "mean_absolute_difference_in_changes_between_members_as_percent_of_their_mean_size": 33.6}, "HSE06 against r²SCAN+rVV10": {"on_each_member's_sign": {"agree": 1, "disagree": 2}, "on_each_pair's_order": {"agree": 3, "disagree": 0}, "mean_difference": -87.9, "mean_absolute_difference_as_percent_of_the_mean_size": 1063.7, "mean_absolute_difference_in_changes_between_members_as_percent_of_their_mean_size": 46.8}}}, {"quantity": "the α-PbO₂-type phase's energy over the rutile one's, in meV per formula unit", "methods_and_checks": ["DFT in VASP at 0 K, in small ordered cells, from structures that the learned potential PET-MAD proposed. Each functional has its own relaxations, but for HSE06, which is on the r²SCAN+rVV10 structures. Of the checks against measurements that bear on such cells, r²SCAN+rVV10 passed none and missed 1, as the members' records say. A doped cell is one arrangement in one shape of cell, either of which can decide the sign of a change. Every method here puts undoped anatase, brookite and α-PbO₂-type TiO₂ below rutile, though all three are measured to lie above it."], "members": [{"member": "1 F for O", "r²SCAN+rVV10": -32.5, "PBEsol": -22.5, "LDA": -34.8, "HSE06": -8.4}, {"member": "1 Ta for Ti", "note": "As the cell repeats, its added Lu and Ta atoms form endless rows of sites under 4.7 Å apart. The α-PbO₂-type cell ends in another form in the LDA than in r²SCAN+rVV10 and PBEsol, so their values are for different structures, in which some distances differ by about 0.7 Å or more, even at one volume. The α-PbO₂-type cell is partly rebuilt, since in the LDA its framework has 4 bonds that the ideal phase lacks. The functionals end in different forms of the α-PbO₂-type cell, whose framework's bonds number 48 in r²SCAN+rVV10, 48 in PBEsol and 52 in the LDA.", "r²SCAN+rVV10": -58.9, "PBEsol": -48.5, "LDA": -84.1, "HSE06": -37.5}], "agreement": {"margin": 1.5, "all methods": {"on_each_member's_sign": {"agree": 2, "disagree": 0}, "on_each_pair's_order": {"agree": 1, "disagree": 0}}, "PBEsol against r²SCAN+rVV10": {"on_each_member's_sign": {"agree": 2, "disagree": 0}, "on_each_pair's_order": {"agree": 1, "disagree": 0}, "mean_difference": 10.2, "mean_absolute_difference_as_percent_of_the_mean_size": 22.3, "mean_absolute_difference_in_changes_between_members_as_percent_of_their_mean_size": 1.5}, "LDA against r²SCAN+rVV10": {"on_each_member's_sign": {"agree": 2, "disagree": 0}, "on_each_pair's_order": {"agree": 1, "disagree": 0}, "mean_difference": -13.7, "mean_absolute_difference_as_percent_of_the_mean_size": 30.1, "mean_absolute_difference_in_changes_between_members_as_percent_of_their_mean_size": 86.7}, "HSE06 against r²SCAN+rVV10": {"on_each_member's_sign": {"agree": 2, "disagree": 0}, "on_each_pair's_order": {"agree": 1, "disagree": 0}, "mean_difference": 22.8, "mean_absolute_difference_as_percent_of_the_mean_size": 49.8, "mean_absolute_difference_in_changes_between_members_as_percent_of_their_mean_size": 10.2}}}]}